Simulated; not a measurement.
{"formula": "WMoS4", "space_group": "Amm2", "property": "Raman spectrum", "method": {"name": "harmonic modes at Γ, from force constants by displacements in r²SCAN+rVV10, and Born charges and Raman tensors by perturbation theory in r²SCAN, with Placzek's formula for a powder's areas at 532 nm and 300 K, off resonance", "program": "The DFT code, with our own scripts for the modes, their symmetries and their areas", "known_error": "In our tests on 40 insulators, half of 110 measured Raman lines were met within 1.4%, and nine in ten within 7%; the line of largest area was the one that is measured strongest in 8 of 10 crystals (whose spectra we took from memory), and no efficiency was set against a measured one."}, "notes": ["Strongest means of largest area. Widths aren't calculated, and a narrow line may stand taller.", "Only a few kinds of bond are examined in naming a mode's motion, so it may also stretch others.", "Polar modes are given at their transverse frequencies, with only the Raman area that is scattered within about 15 cm⁻¹ of those. Their longitudinal and oblique waves scatter at other frequencies, and are left out of the lines, the total and the shares.", "Wavevectors q are in the reciprocal axes of the conventional cell. After ≡ comes the shortest equivalent one.", "The values leave out spin–orbit coupling.", "The remaining notes are on the crystal's structure and ground state.", "The gap in r²SCAN+rVV10 is typically 20 to 30% too narrow, by our tests."], "caution": "Some of these results are doubtful; see the notes after them.", "values": {"lines_allowed_by_symmetry": 15, "strongest_line_cm-1": 422, "strongest_line_percent_of_area": 39, "strongest_line_efficiency_1e-9_per_cm_per_sr": 1400, "total_efficiency_1e-9_per_cm_per_sr": 3700, "lines": [{"frequency_cm-1": 150, "symmetry": "B1", "area_percent_of_strongest": "<1", "kinetic_energy_and_motion": "Mo 36%, S 33%, W 31%"}, {"frequency_cm-1": 166, "symmetry": "B2", "area_percent_of_strongest": "<1", "kinetic_energy_and_motion": "Mo 39%, W 34%, S 27%"}, {"frequency_cm-1": 203, "symmetry": "A1", "area_percent_of_strongest": 4, "kinetic_energy_and_motion": "Mo 41%, W 40%, S 19%"}, {"frequency_cm-1": 289, "symmetry": "B2", "area_percent_of_strongest": 1, "kinetic_energy_and_motion": "S 100%"}, {"frequency_cm-1": 294, "symmetry": "A2", "area_percent_of_strongest": "<1", "kinetic_energy_and_motion": "S 100%"}, {"frequency_cm-1": 317, "symmetry": "A2", "area_percent_of_strongest": "<1", "kinetic_energy_and_motion": "S 100%"}, {"frequency_cm-1": 346, "symmetry": "B1", "area_percent_of_strongest": 39, "kinetic_energy_and_motion": "S 76%, W 23%; stretches W–S"}, {"frequency_cm-1": 347, "symmetry": "B2", "area_percent_of_strongest": "<1", "kinetic_energy_and_motion": "S 99%; stretches W–S and Mo–S"}, {"frequency_cm-1": 367, "symmetry": "A1", "area_percent_of_strongest": 2, "kinetic_energy_and_motion": "S 98%"}, {"frequency_cm-1": 372, "symmetry": "A1", "area_percent_of_strongest": 60, "kinetic_energy_and_motion": "S 70%, Mo 17%; stretches W–S"}, {"frequency_cm-1": 378, "symmetry": "B2", "area_percent_of_strongest": "<1", "kinetic_energy_and_motion": "S 79%; stretches W–S"}, {"frequency_cm-1": 381, "symmetry": "B1", "area_percent_of_strongest": 34, "kinetic_energy_and_motion": "S 60%, Mo 39%; stretches Mo–S"}, {"frequency_cm-1": 406, "symmetry": "A1", "area_percent_of_strongest": 18, "kinetic_energy_and_motion": "S 81%, Mo 16%; stretches Mo–S"}, {"frequency_cm-1": 422, "symmetry": "A1", "area_percent_of_strongest": 100, "kinetic_energy_and_motion": "S 100%; stretches W–S"}, {"frequency_cm-1": 458, "symmetry": "B2", "area_percent_of_strongest": "<1", "kinetic_energy_and_motion": "S 64%, Mo 29%; stretches Mo–S"}], "optical_modes_by_where_symmetry_allows_them": {"Raman": "2A2", "Raman and infrared": "5A1 + 3B1 + 5B2"}, "mean_electronic_permittivity": 10.95}, "structure": {"cell": {"a": 3.179, "b": 12.642, "c": 5.488}, "sites": [["W", "2a", 0, 0, 0], ["Mo", "2b", 0.5, 0, 0.4978], ["S", "4d", 0, 0.1233, 0.3319], ["S", "4e", 0.5, 0.1231, 0.8329]], "relaxed_in": "r²SCAN+rVV10", "starting_structure": "a calculated one from the Open Quantum Materials Database"}, "ground_state": {"method": "r²SCAN+rVV10", "program": "dft", "energy_above_hull_meV_per_atom": 3, "magnetic_order": "none"}, "notes_on_the_results": {"notes": ["In the vibration at 422 cm⁻¹, with the largest move of an atom taken as 0.1 Å, the first-order changes of length include +0.06 to +0.07 Å for W–S (2.40 to 2.41 Å long) and +0.05 to +0.06 Å for Mo–S (2.41 Å long).", "With a least direct gap of only 1.77 eV in r²SCAN+rVV10, the Raman strengths are rough, and in our test a gap of 1.2 eV gave ZnO the wrong strongest line. They grow fast as a gap narrows, so any error in the gap shows in them, and a laser of 2.33 eV that is near the real gap, or above it, gives other strengths, by resonance.", "Its harmonic spectrum, by frozen waves, has a mode of 19i cm⁻¹ at the zone-boundary point q = (0, 0, 1) ≡ (0, 1, 0), so the crystal may distort at 0 K, and all of this is for the undistorted structure.", "The remaining notes are on the crystal's structure and ground state.", "The crystal's relaxation moved far from the starting structure."]}, "run_times": {"this_property": ["r²SCAN+rVV10 finite-difference Γ-point phonons with their ground state (6 atoms, 168 k-points): 31 s on 16 vCPUs (AMD EPYC).", "r²SCAN DFPT permittivity and Born charges with their ground state (6 atoms, 168 k-points, further k-points of its own for the field's response): 8 s on 16 vCPUs (AMD EPYC).", "r²SCAN DFPT Raman tensors and χ⁽²⁾ with their ground state (6 atoms, 175 k-points, 832-point k-mesh for the density and further k-points of its own for the field's response): 95 s on 16 vCPUs (AMD EPYC).", "Together these used 36 vCPU-minutes."]}}